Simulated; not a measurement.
{"formula": "Ca8N5", "space_group": "F-43m", "property": "magnetic moments under pressure", "method": {"name": "r²SCAN, from cells of slightly less and more volume with the shape and atoms relaxed, at 0 K", "program": "dft", "known_error": "In our tests of r²SCAN on three strongly magnetic metals, the net moment's fall with pressure was within 12% of the measured one in two of them, but three times too small in YFe₂, and in 29 crystals whose d ln m/d ln V was 1 or more, another meta-GGA found no magnetic order in half, and typically differed by a factor of two in the rest."}, "notes": ["The remaining notes are on the crystal's structure and ground state.", "r²SCAN can give a metal moments that are too large, or that the real one lacks, and can choose the wrong order."], "caution": "The crystal's structure or ground state is in some doubt; see the notes after the results.", "structure": {"cell": {"a": 10.195}, "sites": [["Ca", "16e", 0.1349, 0.1349, 0.1349], ["Ca", "16e", 0.6093, 0.6093, 0.6093], ["N", "4a", 0, 0, 0], ["N", "16e", 0.3776, 0.3776, 0.3776]], "relaxed_in": "r²SCAN", "starting_structure": "a calculated one from the Alexandria database"}, "values": {"log_moment_slope_with_log_volume": 0.26, "hydrostatic_bulk_modulus_GPa": 57.7}, "ground_state": {"method": "r²SCAN", "program": "dft", "energy_above_hull_meV_per_atom": 44, "magnetic_order": "ferromagnetic", "kind_of_order_is_decided_in_this_method": false}, "notes_on_the_results": {"notes": ["With 2% less and more volume (steps of 0.02 in ln V), and the shape and atoms relaxed, in the same magnetic order, the pressure changes by +1.20 and −1.11 GPa, which is a bulk modulus of 57.7 GPa.", "The integral of the spin density's size, which is 0.09 μB per atom, changes by −0.50% when squeezed and by +0.54% when stretched, so d ln m/d ln V is 0.26. The net moment changes by +0.001 and −0.001 μB per formula unit.", "The remaining notes are on the crystal's structure and ground state.", "The magnetic order is undecided, since a rougher run with opposed spins, which are slight within the atomic spheres, ended near or below parallel spins and wasn't followed up.", "The ground state's bands, in r²SCAN, touch or overlap only slightly, and that functional can close a real gap."]}, "run_times": {"this_property": ["r²SCAN relaxation in a fixed cell, 3 runs (13 atoms, 7×7×7 k-mesh, spin-polarised): from 16 s (2 steps) to 24 s (4 steps) on 16 vCPUs (AMD EPYC), summing to 61 s."]}}